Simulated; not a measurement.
{"formula": "Rh3Cu", "space_group": "C2/m", "property": "Bader charges", "method": {"name": "r²SCAN, with Bader's analysis of the density", "program": "our DFT code", "known_error": "In our tests on over 100 crystals, our DFT code's and VASP's mean charges of an element differed by 0.01 e in the median, and by about 0.3 e at most, in perchlorates, where our DFT code's match a calculation with all the electrons."}, "notes": ["A Bader charge is not an oxidation state: in a salt it's usually smaller, and in an alloy it also counts how the atoms share the space.", "Our own script averages the atoms' charges, and gives any maximum of the density on a bond between two like atoms of a non-metal or metalloid to those atoms.", "Electrons between the atoms, as in an electride, count as an atom's unless the density has a maximum there."], "values": {"mean_charges_e": {"Rh": -0.08, "Cu": 0.23}, "mean_basin_volumes_Å3": {"Rh": 14.2, "Cu": 10.6}}, "structure": {"cell": {"a": 8.777, "b": 2.684, "c": 4.583, "beta": 100.43}, "sites": [["Rh", "2a", 0, 0, 0], ["Rh", "4i", 0.2511, 0, 0.7483], ["Cu", "2d", 0, 0.5, 0.5]], "relaxed_in": "r²SCAN", "starting_structure": "a calculated one from the Alexandria database"}, "ground_state": {"method": "r²SCAN", "program": "our DFT code", "energy_above_hull_meV_per_atom": 36, "magnetic_order": "none"}, "run_times": {"this_property": ["Our DFT code, r²SCAN single point with Bader charges (4 atoms, 4,320 k-points): 22 s on 16 vCPUs (Intel Xeon)."]}}